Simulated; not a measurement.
{"material": "amorphous Ge₂₂Si₁₅Se₆₃", "family": "chalcogenide glasses", "design": {"Ge": 22, "As": 0, "Sb": 0, "Si": 15, "Ga": 0, "chalcogens": {"Se": 100}}, "nominal_atomic_percent": {"Ge": 22, "Si": 15, "Se": 63.0}, "method": "A learned potential (a NEP fitted to r²SCAN-D3) cooled 16 melts of about 400 atoms from 1400 K at 0.5 K/ps in LAMMPS. The melts were cooled under 0.1 GPa, which was then released. The densities and neighbours are the potential's, at 300 K, over the 16 that stayed amorphous. The mean coordination counts an atom's neighbours, which lie within 1.18 times the sum of the covalent radii. The neighbours are counted in the same way. The rest are means over small cells, which the potential quenched faster. r²SCAN-D3 in the DFT code relaxed the atoms without spin, in a cell whose volume the potential had set, and HSE06 was run on the result. A gap lies between a cell's highest filled and lowest empty levels at Γ. The gap without tail states leaves about four orbitals per hundred atoms out of each band. The formation energy is from the elements' crystals, with no correction. The quench is many orders of magnitude faster than any real melt's, and the glass has no hydrogen or pores, so a deposited film may be denser or lighter. This composition may crystallise or unmix when it is really melted. In tests r²SCAN-D3 lowered the potential's resting cells by 20 to 75 meV/atom, so the potential's structures are approximate.", "check_against_measurements": {"summary": "This method's density was compared with 44 bulk chalcogenide glasses. It was 5% low on average and 12% low at worst, and a change between any two was off by 4.4% (root mean square). Between like glasses of one series it did no better than keeping the volume of an atom constant. The error follows the composition, for a reason that is unchecked. Ge–As–Se glasses with at most 25% Ge and at least 60% Se were 6 to 10% too light and GeS₂ 12%, while selenides with 33 to 40% Ge were within 2%, glasses with Ga within about 3%, and tellurides 0 to 5% too light. The number density is the same quantity over the known mean mass, so it has the same errors. No deposited film was compared, and nor was any gap, formation energy or coordination number.", "properties": {"density": {"bar": "met", "least_change_taken_as_resolved": "13%"}, "number density": {"bar": "met", "least_change_taken_as_resolved": "13%"}}}, "density_g_per_cm3": {"mean": 3.735, "standard_error": 0.013}, "atoms_per_nm3": {"mean": 32.161, "standard_error": 0.108}, "mean_coordination": {"mean": 2.727, "standard_error": 0.004}, "formation_energy_ev_per_atom": {"mean": -0.278, "standard_error": 0.003}, "r2scan_gap_ev": {"mean": 0.933, "standard_error": 0.099}, "r2scan_gap_without_tail_states_ev": {"mean": 1.774, "standard_error": 0.04}, "hse06_gap_ev": {"mean": 1.417, "standard_error": 0.101}, "hse06_gap_without_tail_states_ev": {"mean": 2.314, "standard_error": 0.048}, "each_glass_density_g_per_cm3": [3.737, 3.732, 3.749, 3.62, 3.777, 3.738, 3.695, 3.77, 3.745, 3.712, 3.711, 3.758, 3.739, 3.864, 3.706, 3.712], "neighbours": {"Ge": {"Ge": {"number": 0.259, "distance_angstrom": 2.562}, "Si": {"number": 0.004, "distance_angstrom": 2.448}, "Se": {"number": 3.339, "distance_angstrom": 2.454}}, "Si": {"Ge": {"number": 0.005, "distance_angstrom": 2.448}, "Si": {"number": 0.004, "distance_angstrom": 2.314}, "Se": {"number": 3.991, "distance_angstrom": 2.294}}, "Se": {"Ge": {"number": 1.166, "distance_angstrom": 2.454}, "Si": {"number": 0.95, "distance_angstrom": 2.294}, "Se": {"number": 0.002, "distance_angstrom": 2.391}}}, "small_cells": {"asked": 6, "relaxed": 6, "with_hse06": 6, "whose_relaxation_ended_early": 0, "with_crystalline_order": 0}, "run_times": ["a learned potential's quench at 0.5 K/ps in LAMMPS, 4 melts to a run, 4 runs (400 atoms): 4,178 to 6,254 s each on 4 vCPUs (AMD EPYC, Intel Xeon).", "a learned potential's quench of 6 small cells in LAMMPS (81 atoms): 227 s on 4 vCPUs (AMD EPYC).", "r²SCAN-D3 relaxation, 6 runs (79 to 81 atoms): 141 to 461 s each on 16 vCPUs (AMD EPYC, Intel Xeon).", "r²SCAN-D3 single point, 6 runs (79 to 81 atoms): 10 to 40 s each on 16 vCPUs (AMD EPYC).", "HSE06 single point, 6 runs (79 to 81 atoms): 32 to 104 s each on 16 vCPUs (AMD EPYC, Intel Xeon)."]}